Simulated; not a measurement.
{"formula": "Cu5SnAs", "space_group": "P4/mmm", "property": "electric field gradients and quadrupole couplings", "method": {"name": "r²SCAN", "program": "dft", "known_error": "In our tests on 74 crystals, 83 quadrupole couplings of various elements lay typically 10% from the measured ones, and within 25% four times in five, though small ones can be far off."}, "notes": ["Spin–orbit coupling is left out, which can move the gradients at and beside Sn. In our tests it moved some heavy elements' by next to nothing, and Bi's in Bi₂Se₃ by over half.", "The remaining notes are on the crystal's structure and ground state.", "r²SCAN puts grey tin, the reference for Sn, about 0.1 eV per atom too far below white tin, the metal (against the real difference in Mehl et al., arXiv:2010.07168). So a metal's formation energy can be about 0.1 eV too high for each Sn atom, as our fit to measured intermetallics also finds, with a wide scatter. That changes its energy above the hull only where elemental Sn is a competing phase."], "caution": "Some of these results are doubtful; see the notes after them.", "structure": {"cell": {"a": 4.008, "c": 6.342}, "sites": [["Cu", "1a", 0, 0, 0], ["Cu", "4i", 0, 0.5, 0.2805], ["Sn", "1c", 0.5, 0.5, 0], ["As", "1b", 0, 0, 0.5]], "relaxed_in": "r²SCAN", "starting_structure": "a calculated one from the Alexandria database"}, "values": {"sites": null}, "ground_state": {"method": "r²SCAN", "program": "dft", "energy_above_hull_meV_per_atom": 86, "magnetic_order": "none"}, "notes_on_the_results": {"notes": ["The gradients are for atoms at rest. Vzz is the tensor's principal value of largest size, in 10²¹ V/m², and η its asymmetry. C_Q is the size of eQVzz/h, for ⁶³Cu, which has spin 3/2 and Q = −220 mb (Stone, IAEA, INDC(NDS)-0833, 2021). A site's number counts its element's sites in the structure's order. None is given as a value, since a gradient at Cu didn't settle.", "The gradient at Cu1 didn't settle, since its Vzz of about +0.21 changes by 0.10 on a coarser mesh of k-points.", "At Cu2, Vzz = +1.07 along c and η = 0.38, so ⁶³Cu has C_Q = 5.67 MHz and its NQR line at 2.90 MHz.", "By Löwdin's projections, Cu2's d orbitals hold 9.77 electrons, and dxy + dx²−y² − (dxz + dyz)/2 − dz² is +0.02, with z along the axis of Vzz. These counts move charge from anions to cations, so they compare only between sites with like neighbours, and to about 0.03 electron. A positive imbalance makes Vzz more positive, but uneven p orbitals, which aren't counted, often outweigh it.", "Vzz at other sites: Sn −10.1, As +12.9.", "At another element's site that isn't called unsure, a coarser mesh of k-points may change the gradient by up to a quarter, or by 0.04 × 10²¹ V/m² where it is small."]}, "run_times": {"this_property": ["r²SCAN single point with electric field gradients (7 atoms, 3,600 k-points): 9 s on 16 vCPUs (AMD EPYC).", "r²SCAN single point with electric field gradients (7 atoms, 1,694 k-points): 45 s on 4 vCPUs (Intel Xeon).", "r²SCAN single point (7 atoms, 864 k-points): 38 s on 4 vCPUs (Intel Xeon).", "Together these used 7.9 vCPU-minutes."]}}